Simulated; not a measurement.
{"formula": "Ti5Ag", "space_group": "Cmmm", "property": "relaxed structure and formation energy", "method": {"name": "r²SCAN", "program": "dft", "known_error": "On alloys and other crystals with few anions or none in our tests, it missed measured formation enthalpies by 0.05 eV per atom and volumes by 1.5% on average. Its competing phases and elements may have used any of our builds. Put on one zero, their energies agreed within 0.13 meV per atom in nine of ten, but about one magnetic run in fifty ended in another state."}, "notes": ["A learned potential took the relaxation's first steps, and DFT finished it. No distortion of lower symmetry was looked for, except any that an order of spins or orbitals brings, so the crystal may be unstable against one.", "The hull is built from a list of measured and predicted phases of these elements, in the same method. Most of those were relaxed by a learned potential and then loosely by DFT, which in a few left the potential's cell as it was.", "In our tests the cohesive energies of 22 transition metals missed by 0.4 eV per atom on average, and a compound carries its elements' errors in proportion.", "The states at the Fermi level are averaged over about 0.1 eV.", "A label such as Ti1 counts that element's sites, in the structure's order.", "The formation energy is relative to ω-Ti (lower in r²SCAN than its usual form) and fcc Ag.", "Our list of phases has no other structure of this formula, so none was compared.", "r²SCAN can give a metal moments that are too large, or that the real one lacks, and can choose the wrong order."], "values": {"formation_energy_eV_per_atom": 0.042, "energy_above_hull_meV_per_atom": 64, "cohesive_energy_eV_per_atom": 4.34, "band_gap_eV": 0.0, "states_at_fermi_level_per_eV_per_atom": 0.7, "unenhanced_sommerfeld_coefficient_mJ_per_K2_per_mol_of_atoms": 1.66, "density_g_per_cm3": 5.54, "volume_Å3_per_atom": 17.35, "magnetic_order": "antiferromagnetic", "kind_of_order_is_decided_in_this_method": true, "net_moment_μB_per_formula_unit": 0.0, "dimensions_of_bonding": 3, "is_polar": false, "nearest_neighbours_Å": {"Ti–Ti": 2.77, "Ti–Ag": 2.9}, "neighbours": {"Ti1": "8 Ti (4 at 2.91 and 4 at 2.94 Å) and 4 Ag at 2.95 Å [cuboctahedron]", "Ti2": "10 Ti at 2.77 to 2.95 Å and 2 Ag at 2.95 Å [cuboctahedron]", "Ti3": "10 Ti at 2.81 to 2.95 Å and 2 Ag at 2.90 Å [cuboctahedron]", "Ag": "12 Ti (4 at 2.90 and 8 at 2.95 Å) [cuboctahedron]"}, "lowest_mixture_of_other_formulas": [{"formula": "Ti2Ag", "space_group": "I4/mmm", "share_of_atoms": 0.5, "formation_energy_eV_per_atom": -0.043, "structure_is_from": "the Materials Project"}, {"formula": "Ti", "share_of_atoms": 0.5}], "energy_above_that_mixture_meV_per_atom": 64}, "structure": {"cell": {"a": 4.165, "b": 11.936, "c": 4.188}, "sites": [["Ti", "2a", 0, 0, 0], ["Ti", "4i", 0, 0.3263, 0], ["Ti", "4j", 0, 0.1693, 0.5], ["Ag", "2c", 0.5, 0, 0.5]], "relaxed_in": "r²SCAN", "before_relaxation": {"source": "a calculated one from the Alexandria database", "space_group": "Cmmm", "cell": {"a": 4.154, "b": 12.089, "c": 4.143}, "sites": [["Ti", "2a", 0, 0, 0], ["Ti", "4i", 0, 0.3268, 0], ["Ti", "4j", 0, 0.1693, 0.5], ["Ag", "2c", 0.5, 0, 0.5]]}}, "run_times": {"relaxation_and_ground_state": ["The learned potential PET-MAD, first guess at the structure, which DFT may not use (6 atoms): 14 s on 4 vCPUs (AMD EPYC).", "r²SCAN single point, 7 runs: from 6 s (6 atoms, 288 k-points, light settings) to 41 s (6 atoms, 864 k-points, spin-polarised) on 4 vCPUs, summing to 2.5 min.", "r²SCAN single point, 4 runs (12 atoms, spin-polarised): from 10 s (144 k-points, light settings) to 45 s (576 k-points) on 16 vCPUs (AMD EPYC), summing to 88 s.", "r²SCAN relaxation, 3 runs (spin-polarised): from 11 s (6 atoms, 400 k-points, 4 steps) to 23 s (12 atoms, 180 k-points, 5 steps) on 16 vCPUs (AMD EPYC), summing to 49 s.", "r²SCAN single point with band energies (12 atoms, 576 k-points, bands at 193 k-points, spin-polarised): 45 s on 16 vCPUs (AMD EPYC).", "Together these used 59 vCPU-minutes."]}}